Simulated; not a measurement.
{"formula": "LaS2", "space_group": "P2_1/c", "property": "electronic permittivity and Born charges", "method": {"name": "HSE06 perturbation theory, with the ions held, on the structure from r²SCAN", "program": "dft", "known_error": "In our tests of HSE06 on 19 crystals without moments, the electronic permittivity was typically 2% from the measured one, and at worst 35% too low."}, "notes": ["The indices and the reflectance, at normal incidence, hold well below the gap and above the vibrations, and the polarisability is by Clausius and Mossotti's relation. A single permittivity is a mean over directions, and the single index and the reflectance follow from the mean electronic permittivity. The principal indices are listed lowest first, and the birefringence is their spread.", "Tensors have x along a and y in the plane of a and b, and a Born tensor is that of the atom at its site's listed position, with a row for each direction of the field. An element's sites are numbered in the structure's order.", "The structure's stability wasn't tested in HSE06."], "caution": "Some of these results are doubtful; see the notes after them.", "structure": {"cell": {"a": 8.215, "b": 4.15, "c": 8.227, "beta": 90.09}, "sites": [["La", "4e", 0.2232, 0.2081, 0.3695], ["S", "4e", 0.1347, 0.7351, 0.1261], ["S", "4e", 0.4973, 0.65, 0.3954]], "relaxed_in": "r²SCAN", "starting_structure": "a calculated one from the Materials Project"}, "values": {"electronic_permittivity": 7.02, "refractive_index": 2.65, "principal_refractive_indices": [2.556, 2.618, 2.771], "birefringence": 0.215, "reflectance_below_the_gap": 0.204, "electronic_polarisability_Å3_per_formula_unit": 11.2, "electronic_permittivity_tensor": [[6.54, 0, 0.09], [0, 6.86, 0], [0.09, 0, 7.67]], "born_charges_e": [{"site": "La", "mean": 4.15, "tensor": [[4.35, 0.38, 0.17], [0.24, 4.06, 0.33], [0.16, 0.02, 4.03]]}, {"site": "S1", "mean": -2.69, "tensor": [[-2.29, -0.03, -0.03], [0.08, -2.86, -0.2], [-0.06, -0.28, -2.91]]}, {"site": "S2", "mean": -1.46, "tensor": [[-2.07, -0.35, -0.14], [-0.34, -1.2, -0.65], [-0.1, -0.73, -1.12]]}]}, "ground_state": {"method": "r²SCAN", "program": "dft", "energy_above_hull_meV_per_atom": 0, "magnetic_order": "none"}, "notes_on_the_results": {"notes": ["Where the gap without exact exchange is narrow or closed, as it is here, HSE06's electronic permittivity can be far off.", "The remaining notes are on the crystal's structure and ground state.", "At its size, the gap in r²SCAN is typically 20 to 40% too narrow, by our tests, and can be under half the real one."]}, "run_times": {"this_property": ["HSE06 single point (12 atoms, 36 k-points): 14 s on 16 vCPUs (AMD EPYC).", "HSE06 DFPT permittivity and Born charges with their ground state (12 atoms, 36 k-points, 96-point k-mesh for the field's response in a reduced basis, 12-point k-mesh for the exact exchange in that response): 47 min on 32 vCPUs (Intel Xeon).", "Together these used 25 vCPU-hours."]}}